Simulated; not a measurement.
{"formula": "NbB5O10", "space_group": "P2_1/c", "property": "refractive index and optical absorption", "method": {"name": "r²SCAN by independent particles, moved to HSE06's gap, without excitons, local fields, phonons or spin–orbit coupling", "program": "dft", "known_error": "In our tests on 54 crystals with direct gaps over 1.2 eV, it missed the refractive index measured below the gap by 3% on average, while Abbe numbers were about a quarter too high, and absorption near the edge was often only half the measured."}, "notes": ["The onsets share the error of HSE06's gap. In our tests on 35 oxides of early transition metals to which it gave over 4 eV, HSE06's gap was always wider than the measured one, mostly an edge of absorption, by 1.0 eV on average.", "The remaining notes are on the crystal's structure and ground state.", "In a wide-gap oxide of Ti, V, Nb, Ta, Mo or W, the gap in r²SCAN is typically 0 to 15% below the measured edge of absorption, by our tests."], "caution": "The crystal's structure or ground state is in some doubt; see the notes after the results.", "structure": {"cell": {"a": 7.525, "b": 14.823, "c": 7.502, "beta": 87.51}, "sites": [["Nb", "4e", 0.1448, 0.1227, 0.4646], ["B", "4e", 0.2229, 0.7261, 0.9917], ["B", "4e", 0.2229, 0.0287, 0.0894], ["B", "4e", 0.223, 0.5034, 0.2858], ["B", "4e", 0.3279, 0.6181, 0.4878], ["B", "4e", 0.5277, 0.7524, 0.9802], ["O", "4e", 0.0814, 0.665, -0.0073], ["O", "4e", 0.1893, 0.6871, 0.5222], ["O", "4e", 0.1691, 0.0531, 0.923], ["O", "4e", 0.1717, 0.0867, 0.231], ["O", "4e", 0.181, 0.0261, 0.6141], ["O", "4e", 0.3092, 0.5474, 0.6227], ["O", "4e", 0.3042, 0.5818, 0.3069], ["O", "4e", 0.3914, 0.692, 0.9609], ["O", "4e", 0.3021, 0.214, 0.5106], ["O", "4e", 0.5065, 0.6587, 0.4922]], "relaxed_in": "r²SCAN", "starting_structure": "a calculated one from the Alexandria database"}, "values": {"refractive_index_at_long_wavelengths": 1.63, "electronic_permittivity": 2.65, "refractive_index_at_589_nm": 1.65, "refractive_index_at_589_nm_by_polarisation": {"at 22° from c": 1.62, "at 20° from a": 1.65, "along b": 1.69}, "birefringence_at_long_wavelengths": 0.057, "birefringence_at_589_nm": 0.062, "abbe_number": 40, "onset_of_direct_absorption_at_1_per_μm_eV": 5.2, "onset_above_band_gap_eV": 0.0, "onset_of_direct_absorption_at_10_per_μm_eV": 5.29, "direct_absorption_at_589_nm_per_μm": 0, "efficiency_of_an_ideal_solar_cell_0.5_μm_thick_by_direct_absorption_percent": 0.0}, "ground_state": {"method": "r²SCAN", "program": "dft", "energy_above_hull_meV_per_atom": 112, "magnetic_order": "none"}, "notes_on_the_results": {"notes": ["Every transition is moved up by 1.10 eV, which makes the least direct gap 5.20 eV, as in HSE06. That is also its band gap.", "The transition across r²SCAN's least direct gap, at Γ, is weak: its Kane energy 2|p|²/m is 0.46 eV, as a mean over polarisations. That is summed over the 2 transitions within about 0.03 eV of the lowest. The first transition at that point whose mean Kane energy is 1 eV or more lies 1.46 eV higher. But absorption is strong just above that gap, so the transition across the least direct gap doesn't describe the edge.", "The polarisations' onsets lie close together: their spread, from where one reaches 1 per μm to where all do, is 0.06 eV.", "Up to 12 eV, the mean ε₂, smoothed by 0.1 eV, has peaks of 1.1 at 5.4 eV, 3.3 at 6.9 eV, 2.3 at 8.3 eV and 2.8 at 11.8 eV.", "The remaining notes are on the crystal's structure and ground state.", "The crystal's relaxation moved far from the starting structure."]}, "run_times": {"this_property": ["HSE06 single point with band energies (64 atoms, 8 k-points, bands at 4 k-points): 87 s on 32 vCPUs (Intel Xeon).", "r²SCAN single point with independent-particle optics (64 atoms, 24 k-points, 12-point k-mesh for the optics, 378 bands, k·p interpolation between the k-points): 2.2 min on 16 vCPUs (Intel Xeon).", "r²SCAN single point with independent-particle optics (64 atoms, 24 k-points, 1 k-point for the optics, 127 empty bands): 67 s on 16 vCPUs (Intel Xeon).", "Together these used 1.7 vCPU-hours."]}}